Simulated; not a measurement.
{"what": "The least recoil energy that knocks SiCl off a surface, as in sputtering and in the ion step of plasma atomic layer etching", "surface": "Si₀.₅Ge₀.₅(100)-(2×1), with one Cl on each dimer atom", "kick": "It's given to the group SiCl, led by its Si, along the outward normal. All its atoms get the same velocity, whereas a real collision usually hits one. Of a recoil of the Si alone, only 44% would be the motion of the group as a whole, so its threshold could be quite different.", "series": "Other records change the material, its ending, the modifier, its coverage, the kicked atoms or the angle.", "method": "Born–Oppenheimer molecular dynamics in plane-wave PAW DFT, with r²SCAN in VASP, a cutoff of 400 eV and no dipole correction. It has a shifted 2×2 mesh, Gaussian smearing of 0.08 eV, whose free energy it follows, and the PAW files Cl, Ge, H and Si.", "search": "The kicked atoms are given one common velocity, and the rest start still, at 0 K. Velocity Verlet moves them on VASP's forces, with no thermostat and a time step that keeps each move under about 0.1 Å. As bonds stretch, the electrons are solved again from spin-polarised starts, and a lower state is taken. A trial near the threshold then goes back to about where that state became the lower. The energy that it still gains is added to the outward motion of the kicked atoms and their ligands. A trial ends once the leading atom has turned back, or has come clear, with whatever it carries, by 2.5 Å more than the covalent radii's sum and at least 4 Å, or by 0.8 Å less once it's over the whole slab and pulled by under 0.2 eV/Å. One that does neither in 1.6 ps or 700 steps, or that nears the slab's next image, counts as not leaving. One that is clear counts as leaving if it has energy to spare. That is its kinetic energy along the normal, less the binding that remains and the numerical drift of the total energy, of which a hot molecule, or one with atoms that weren't kicked, is charged only its rise's share. The binding comes from the slab and the fragment calculated apart, each neutral and as it stands. Kicks are tried until one that takes it off and one that doesn't lie within 6%. That assumes that a stronger kick never does less, which can fail where the atom runs into others or can take them with it. Where that seemed likely, a weaker kick was tried too.", "limits": "This is one site and one direction, and counts only the first flight. What leaves is taken to be neutral, and the electrons stay in their lowest state that was found. Their total spin is free to change, which a real flight may be too quick for, and would then cost more. There are no vibrations, which would spread the threshold, and no spin–orbit coupling, which would lower it for a heavy open-shell atom. It isn't the ion energy at which sputtering begins, since an ion passes on only part of its energy, and that has to be turned outwards.", "check_against_measurements": "Three thresholds in r²SCAN were checked against electron-beam damage. A threshold's largest part is the energy to free an atom, which was checked by 24 elements' cohesive energies, without zero-point or spin–orbit terms. In r²SCAN those are a mean of 0.36 eV (6%) off, and the differences between elements 0.51 eV (25%), of which 94% have the right sign. The three thresholds meet the marks that were set beforehand, and those differences miss theirs, of 20%. Neither check has a surface of this sort, so it's unchecked.", "slab": "Cl₈Ge₂₈H₁₆Si₂₈, over 122 Å². The slab was cut from the bulk crystal, with 7 atomic layers and an H-capped back. The lowest 2 layers and their H are held. The alloy is one random arrangement, with each layer half Ge and every dimer Si–Ge, whereas Ge gathers at a real face. Its lattice is r²SCAN+rVV10's, from our DFT code. Its free atoms were relaxed in r²SCAN in VASP, to a largest force of 0.04 eV/Å.", "threshold_in_r²SCAN": {"eV": 8.49, "between_eV": [8.266, 8.721], "found": "as the middle of those two kicks, to within 2.7%", "the_Si_leaves_just_above_it_as": "SiCl", "ratio_to_the_frozen_removal_energy": 1.41}, "the_kicked_atoms": {"about": "In r²SCAN, before the kick. Bonds are judged by distance, up to 1.25 times the covalent radii's sum, but none is counted between a compound's cations, and only one for an H on a non-metal. Bader's charges scatter by about 0.1 e between like atoms, and divide a bond between the host's own atoms unreliably.", "kicked_mass_Da": 63.5, "depth_of_the_Si_under_the_highest_atom_Å": 2.1, "bonds_to_the_rest_Å": {"Si–Si": [2.35, 2.36], "Si–Ge": [2.47]}, "bonds_within_the_group_Å": {"Si–Cl": [2.05]}, "Bader_charges_e": {"the_kicked_Si": 0.76, "the_whole_group": 0.03, "mean_of_the_atoms_that_hold_it": {"Ge": 0.3, "Si": 0.23}}, "the_slab's_gap_on_these_k_points_eV": 1.51}, "frozen_removal_energy": {"about": "The energy to take the kicked atoms far away with every atom frozen, theirs and the slab's, as single points on the r²SCAN structure. The slab and the free atoms are each neutral, and each the lowest that a few starting spins led to. The other methods start from r²SCAN's electronic states, and only rVV10 has long-range dispersion. Nothing relaxes, so it's more than a desorption energy.", "eV": {"r²SCAN": 6.01, "r²SCAN+rVV10": 6.28, "PBEsol": 5.91, "RPBE": 5.09, "HSE06": 6.05}, "the_methods": "agree that it costs energy", "spread_eV": 1.2, "spread_%_of_r²SCAN's": 19.9, "moments_in_r²SCAN_μB": {"free SiCl": 1, "the slab that is left": 1.0}}, "trials_in_r²SCAN": [{"kick_eV": 8.266, "outcome": "the Si turned back", "after_fs": 331, "steps_calculated": 98, "highest_rise_of_the_group's_centre_Å": 4.18, "gained_by_changes_of_spin_state_eV": 0.01, "drift_of_the_total_energy_%_of_the_kick": 0.8}, {"kick_eV": 8.721, "outcome": "SiCl leaves", "after_fs": 173, "steps_calculated": 63, "highest_rise_of_the_group's_centre_Å": 4.36, "kinetic_energy_along_the_normal_eV": 0.73, "binding_that_remains_eV": 0.42, "spare_eV": 0.25, "gained_by_changes_of_spin_state_eV": 0.03, "drift_of_the_total_energy_%_of_the_kick": 0.9}], "the_slowest_flight_that_left": {"about": "In r²SCAN, after the kick of 8.721 eV. The rise, the kinetic energy and the pull are along the normal, for the centre of mass of the kicked atoms with any ligands that hung on them, less any that have broken away. Their moment is that within the PAW spheres, which hold only part of it.", "columns": ["fs", "rise_Å", "kinetic_energy_eV", "the_cell's_potential_energy_eV", "pull_back_eV_per_Å", "moment_μB"], "rows": [[10.03, 0.51, 7.8, 0.89, 3.3, 0.0], [21.0, 1.01, 5.8, 2.62, 4.47, 0.0], [35.45, 1.54, 3.52, 4.5, 3.26, 0.0], [53.68, 2.08, 2.36, 5.56, 1.41, 0.0], [72.28, 2.54, 1.79, 5.76, 1.11, 0.05], [94.2, 3.02, 1.36, 6.25, 0.72, 0.0], [120.33, 3.51, 1.04, 6.49, 0.56, 0.17], [151.7, 4.04, 0.81, 6.41, 0.32, 0.18]], "hardest_pull_eV_per_Å": 4.53, "at_a_rise_of_Å": 1.16, "as_SiCl_comes_clear": {"angle_from_the_normal_deg": 20, "kinetic_energy_of_its_sideways_motion_eV": 0.09, "kinetic_energy_of_its_rotation_and_vibration_eV": 0.58, "kinetic_energy_of_the_slab_eV": 0.97, "largest_move_of_an_atom_of_the_slab_Å": 0.96}}, "tests_of_the_method": {"The frozen removal energy in r²SCAN on a Γ-centred 3×3 mesh": {"eV": 6.02, "difference_eV": 0.0, "difference_%": 0.0}}, "structure": {"about": "In Å, with atoms counted from 0.", "cell": [[11.067, 0.0, 0.0], [0.0, 11.067, 0.0], [0.0, 0.0, 25.2]], "symbols": ["Si", "Si", "Ge", "Si", "Ge", "Si", "Ge", "Ge", "Ge", "Si", "Ge", "Si", "Si", "Si", "Ge", "Ge", "Si", "Ge", "Ge", "Si", "Ge", "Si", "Si", "Ge", "Si", "Ge", "Si", "Ge", "Si", "Ge", "Ge", "Si", "Ge", "Si", "Si", "Ge", "Si", "Ge", "Ge", "Si", "Ge", "Si", "Si", "Ge", "Ge", "Ge", "Si", "Si", "Si", "Ge", "Si", "Ge", "Si", "Ge", "Si", "Ge", "H", "H", "H", "H", "H", "H", "H", "H", "H", "H", "H", "H", "H", "H", "H", "H", "Cl", "Cl", "Cl", "Cl", "Cl", "Cl", "Cl", "Cl"], "positions": [[8.3, 5.533, 2.954], [0.0, 8.3, 2.954], [8.3, 0.0, 2.954], [0.0, 2.767, 2.954], [2.767, 5.533, 2.954], [5.533, 8.3, 2.954], [2.767, 0.0, 2.954], [5.533, 2.767, 2.954], [9.683, 4.15, 4.337], [1.383, 6.917, 4.337], [9.683, 9.683, 4.337], [1.383, 1.383, 4.337], [4.15, 4.15, 4.337], [6.917, 6.917, 4.337], [4.15, 9.683, 4.337], [6.917, 1.383, 4.337], [0.048, 5.514, 5.697], [2.753, 8.28, 5.735], [0.002, 0.044, 5.757], [2.724, 2.806, 5.667], [5.536, 5.533, 5.717], [8.258, 8.3, 5.681], [5.546, 11.048, 5.709], [8.331, 2.743, 5.78], [1.365, 4.125, 7.12], [4.163, 6.923, 7.209], [1.401, 9.703, 7.06], [4.114, 1.383, 6.987], [6.938, 4.165, 7.062], [9.659, 6.897, 6.987], [6.904, 9.665, 7.156], [9.715, 1.402, 7.216], [2.729, 5.492, 8.589], [5.537, 8.306, 8.631], [2.768, 11.055, 8.376], [5.537, 2.774, 8.367], [8.278, 5.54, 8.375], [11.054, 8.321, 8.365], [8.338, 11.06, 8.613], [0.035, 2.765, 8.564], [4.219, 4.099, 9.932], [6.969, 6.846, 9.847], [4.104, 9.768, 9.846], [6.834, 1.415, 9.926], [9.654, 4.227, 9.862], [1.295, 6.963, 9.918], [9.774, 9.629, 9.896], [1.434, 1.296, 9.824], [6.038, 5.096, 11.123], [8.815, 7.779, 11.086], [5.014, 0.444, 11.127], [7.759, 3.326, 11.128], [10.549, 6.035, 11.148], [2.246, 8.88, 11.09], [0.48, 10.609, 11.078], [3.271, 2.182, 11.109], [7.489, 4.716, 2.039], [9.122, 6.337, 2.039], [0.82, 9.111, 2.042], [10.248, 7.492, 2.04], [7.464, 10.232, 2.009], [9.13, 0.837, 2.006], [10.255, 1.961, 2.027], [0.814, 3.578, 2.035], [3.593, 6.368, 2.0], [1.926, 4.693, 2.019], [6.348, 9.117, 2.04], [4.722, 7.494, 2.027], [1.931, 10.231, 2.012], [3.596, 0.844, 2.008], [6.37, 3.603, 2.013], [4.704, 1.918, 2.013], [5.554, 5.623, 13.038], [8.259, 8.315, 13.113], [5.497, 11.002, 13.046], [8.271, 2.845, 13.179], [11.012, 5.539, 13.074], [2.754, 8.396, 13.142], [11.05, 0.068, 12.993], [2.718, 2.684, 13.144]], "held_atoms": [0, 1, 2, 3, 4, 5, 6, 7, 8, 9, 10, 11, 12, 13, 14, 15, 56, 57, 58, 59, 60, 61, 62, 63, 64, 65, 66, 67, 68, 69, 70, 71], "kicked_atoms": [54, 78], "direction_of_the_kick": [0, 0, 1], "moves_of_over_0.2_Å_by_the_end_of_the_trial_at_8.721_eV": {"Si 34": [-0.09, -0.22, 0.16], "Ge 37": [0.07, 0.1, 0.18], "Si 41": [0.1, 0.16, 0.17], "Si 42": [-0.16, -0.19, 0.29], "Ge 45": [0.12, 0.27, 0.25], "Si 46": [0.34, 0.47, 0.22], "Si 47": [-0.3, -0.24, -0.05], "Ge 49": [0.25, 0.3, 0.14], "Ge 53": [-0.13, 0.03, 0.81], "Si 54": [-0.49, 0.21, 4.5], "Ge 55": [-0.29, -0.22, 0.12], "Cl 72": [0.13, -0.13, 0.11], "Cl 73": [0.1, -0.08, 0.17], "Cl 77": [0.69, -0.67, 0.1], "Cl 78": [0.92, -1.01, 4.25], "Cl 79": [0.05, -0.13, 0.17]}}, "run_times": ["r²SCAN relaxation in VASP (80 atoms): 343 s on 32 vCPUs (AMD EPYC).", "single point in VASP (r²SCAN), 5 runs (78 to 80 atoms): 155 to 675 s each on 32 vCPUs (AMD EPYC, Intel Xeon).", "single points of a free atom or molecule in VASP, in several spin states (r²SCAN), 2 runs (2 atoms): 42 to 81 s each on 16 vCPUs (AMD EPYC).", "a leg of a r²SCAN trajectory in VASP, 5 runs (80 atoms): 1,688 to 4,796 s each on 32 vCPUs (AMD EPYC, Intel Xeon).", "single points in VASP (r²SCAN, r²SCAN+rVV10, PBEsol, RPBE), 2 runs (78 to 80 atoms): 172 to 624 s each on 32 vCPUs (AMD EPYC).", "single points of a free atom or molecule in VASP, in several spin states (r²SCAN, r²SCAN+rVV10, PBEsol, RPBE) (2 atoms): 75 s on 16 vCPUs (AMD EPYC).", "r²SCAN single point in VASP, with Bader's charges by critic2 (80 atoms): 169 s on 32 vCPUs (AMD EPYC).", "single points in VASP (r²SCAN, HSE06), 2 runs (78 to 80 atoms): 999 to 1,941 s each on 32 vCPUs (AMD EPYC, Intel Xeon).", "single points of a free atom or molecule in VASP, in several spin states (r²SCAN, HSE06) (2 atoms): 76 s on 16 vCPUs (AMD EPYC)."]}